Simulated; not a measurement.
{"formula": "CuCoCrO4", "space_group": "P4_122", "property": "relaxed structure and formation energy", "method": {"name": "r²SCAN+U (U = 2.3 eV on Co and 1 eV on Cr)", "program": "dft", "known_error": "On oxides and halides with a U in our tests, it missed measured formation enthalpies by 0.03 eV per atom and volumes by 1% on average. Its competing phases and elements may have used any of our builds. Put on one zero, their energies agreed within 0.13 meV per atom in nine of ten, but about one magnetic run in fifty ended in another state."}, "notes": ["A learned potential took the relaxation's first steps, and DFT finished it. No distortion of lower symmetry was looked for, except any that an order of spins or orbitals brings, so the crystal may be unstable against one.", "The hull is built from a list of measured and predicted phases of these elements, in the same method. Most of those were relaxed by a learned potential and then loosely by DFT, which in a few left the potential's cell as it was.", "The energies of the metals with a U, and of O₂, F₂ and Cl₂, each have a shift that is fitted to measured formation enthalpies.", "A label such as O1 counts that element's sites, in the structure's order.", "The formation energy is relative to fcc Cu, Co's fitted energy, Cr's fitted energy and O₂'s fitted energy.", "Our list of phases has no other structure of this formula, so none was compared.", "r²SCAN binds monovalent Cu in oxides too weakly against divalent Cu and the metal, by about 0.1 eV for each Cu atom in our test against measurement. So it makes Cu₂O unstable against CuO and Cu, though the real one is stable.", "r²SCAN+U can choose the wrong magnetic order, or give one to a crystal that really has none."], "caution": "Some of these results are doubtful; see the notes after them.", "values": {"formation_energy_eV_per_atom": -1.528, "energy_above_hull_meV_per_atom": 18, "band_gap_eV": 0.24, "gap_is_direct": false, "least_direct_gap_eV": 0.29, "density_g_per_cm3": 5.52, "volume_Å3_per_atom": 10.24, "magnetic_order": "ferrimagnetic", "kind_of_order_is_decided_in_this_method": true, "net_moment_μB_per_formula_unit": 4.0, "dimensions_of_bonding": 3, "is_polar": false, "nearest_neighbours_Å": {"Co–O": 1.95, "Cr–O": 1.97, "Cu–O": 1.99}, "neighbours": {"Cu": "6 O (2 at 1.99, 2 at 2.00 and 2 at 2.01 Å) [CuO₆ octahedron, angles 84 to 96°]", "Co": "4 O (2 at 1.95 and 2 at 1.97 Å) [CoO₄ tetrahedron]", "Cr": "6 O (2 at 1.97, 2 at 1.98 and 2 at 1.99 Å) [CrO₆ octahedron, angles 84 to 96°]", "O1": "1 Co at 1.95 Å, 1 Cr at 1.97 Å and 2 Cu at 1.99 and 2.00 Å", "O2": "1 Co at 1.97 Å, 2 Cr at 1.98 and 1.99 Å and 1 Cu at 2.01 Å"}, "shortest_distances_of_other_pairs_Å": {"Cu–Cu": 2.92, "Cu–Cr": 2.94, "Cr–Cr": 2.96, "Co–Cr": 3.43, "Cu–Co": 3.43, "Co–Co": 3.59}, "lowest_mixture_of_other_formulas": [{"formula": "CuO", "space_group": "C2/c", "share_of_atoms": 0.286, "formation_energy_eV_per_atom": -0.845, "structure_is_from": "the Materials Project"}, {"formula": "CoCr2O4", "space_group": "Fd-3m", "share_of_atoms": 0.25, "formation_energy_eV_per_atom": -2.13, "structure_is_from": "the Materials Project"}, {"formula": "Co3O4", "space_group": "Fd-3m", "share_of_atoms": 0.25, "formation_energy_eV_per_atom": -1.309, "structure_is_from": "the Materials Project"}, {"formula": "CrO2", "space_group": "P4_2/mnm", "share_of_atoms": 0.214, "formation_energy_eV_per_atom": -2.077, "structure_is_from": "the Materials Project"}], "energy_above_that_mixture_meV_per_atom": 18}, "structure": {"cell": {"a": 5.873, "c": 8.312}, "sites": [["Cu", "4a", 0, 0.2475, 0], ["Co", "4c", 0.2504, 0.2504, 0.375], ["Cr", "4b", 0.5, 0.2467, 0], ["O", "8d", 0.0215, 0.2528, 0.76], ["O", "8d", 0.2525, 0.477, 0.9877]], "relaxed_in": "r²SCAN+U (U = 2.3 eV on Co and 1 eV on Cr)", "before_relaxation": {"source": "a calculated one from the Open Quantum Materials Database", "space_group": "P4_122", "cell": {"a": 5.87, "c": 8.267}, "sites": [["Cu", "4a", 0, 0.2467, 0], ["Co", "4c", 0.2494, 0.2494, 0.375], ["Cr", "4b", 0.5, 0.246, 0], ["O", "8d", 0.0188, 0.2504, 0.7592], ["O", "8d", 0.2508, 0.4781, 0.9908]]}}, "notes_on_the_results": {"notes": ["One compound that might be among its lowest competing phases, Cu₅Co₁₉O₃₂ (structure by analogy, space group R3m, with 56 atoms in its primitive cell), went uncalculated, so the energy above the hull may be too low.", "Through its 6 O, Cu shares edges with 2 Cu and 4 Cr, and corners with 6 Co. Through its 4 O, Co shares corners with 6 Cu and 6 Cr. Through its 6 O, Cr shares edges with 4 Cu and 2 Cr, and corners with 6 Co.", "Occupations of the d shells' natural orbitals, out of 1 for each spin, with U = 2.3 eV on Co and 1 eV on Cr: Co, majority 0.99 × 2, 0.98 × 3 and minority 0.99 × 2, 0.10 × 3; Cr, majority 0.96 × 2, 0.95, 0.33 × 2 and minority 0.24 × 2, 0.09 × 2, 0.08.", "The electrons with a U may settle in several states, and this is the lowest that a search found in this cell.", "The band gap is indirect, from A to M. Both edges of the gap belong to the majority spin. The least direct gap within one spin lies at M.", "The crystal has moments on Cu, which has no U, and in our tests on such compounds so narrow a gap in r²SCAN+U was typically a seventh of HSE06's."]}, "run_times": {"relaxation_and_ground_state": ["The learned potential PET-OMat, first guess at the structure, which DFT may not use (28 atoms): 12 s on 4 vCPUs (AMD EPYC).", "r²SCAN+U single point, 18 runs (28 atoms): from 14 s (36 k-points, light settings) to 37 s (36 k-points, spin-polarised, light settings) on 4 vCPUs (AMD EPYC), summing to 8.2 min.", "r²SCAN+U single point, 53 runs (spin-polarised): from 10 s (28 atoms, 36 k-points, light settings) to 79 s (56 atoms, 32 k-points, light settings) on 16 vCPUs, summing to 23 min.", "r²SCAN+U search for the lowest filling of the orbitals, 2 runs (28 atoms, 8 k-points, spin-polarised, light settings): 21 s to 2.0 min each on 4 vCPUs (AMD EPYC).", "r²SCAN+U relaxation, 7 runs (spin-polarised): from 32 s (28 atoms, 64 k-points, 5 steps) to 2.0 min (56 atoms, 36 k-points, 5 steps) on 16 vCPUs, summing to 7.4 min.", "r²SCAN+U single point with band energies, 3 runs (28 atoms, 150 k-points, spin-polarised): from 39 s (bands at 19 k-points) to 58 s (bands at 68 k-points) on 16 vCPUs (Intel Xeon), summing to 2.3 min.", "Together these used 9.3 vCPU-hours."]}}